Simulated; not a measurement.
{"material": "amorphous Nb₀.₅Si₀.₅O₁.₉₃N₀.₂₁ on GaN", "family": "amorphous insulators on GaN and silicon carbide", "design": {"channel": "GaN", "host": "Si", "guest": "Nb", "share": 0.5, "nitrogen": 0.1}, "what": "one cell of amorphous Nb₀.₅Si₀.₅O₁.₉₃N₀.₂₁", "formula": "Nb17N7O66Si17", "method": "Quenched from the melt with the learned potential PET-MAD, which also gave the vibrations, and relaxed with its cell in r²SCAN (our DFT code). The gap with vibrations is from one snapshot, so its difference from the gap at rest is noisy. A gap is at Γ. It passes over one filled level for every 20 anions, and up to as many empty ones that are spread over fewer than ten atoms. The optical permittivity is from r²SCAN in VASP.", "check_against_measurements": {"summary": "Barriers for holes were compared with 18 photoemission values from three groups, mostly of simple oxides on GaN. A change of insulator within one group's values was 0.63 eV off, against 1.03 eV for predicting no change, but among the metal oxides alone it was hardly better than predicting no change. Barriers for electrons failed the same check (1.6 eV off, no better than no change), and oxynitrides, the interface's own dipole and the other properties are unchecked.", "properties": {"barrier for holes": {"bar": "missed, with an error in a change of 0.63 eV, where 0.5 was allowed and predicting no change gives 1.03", "least_change_taken_as_resolved": "0.65 eV"}}, "failed": {"barrier for electrons": "an error in a change of 1.63 eV, against a bar of 0.50 and 1.60 for predicting no change"}}, "known_limit": "Against 12 measured cases on GaN and SiC, ten of this method's conduction edges were within about 0.8 eV, as often high as low. MgO's was about 3 eV too low, and that of an oxide of Al and Ti 1.5 eV too high. So a change in the barrier for electrons between insulators was no better than predicting none.", "caveats": ["By our own rule, a cell is partly crystallised if its cations' strongest Bragg peak is over half a perfect crystal's. Glassy ones have 0.15 to 0.4 of it, and some lie between.", "The hybrid's gaps of these glasses can miss those of real films by about 2 eV either way. Silica's is 9.9 eV against a measured 8.9 (Afanas'ev and Stesmans, 2000), and MgO's barriers on GaN are 2.3 eV for holes and 0.1 for electrons, against a measured 1.2 and 2.8 (Supardan and colleagues, 2019)."], "quench_ps": 13.8, "partly_crystallised": false, "gap_ev": {"r2scan": 3.579, "hse06": 4.536, "dielectric_dependent_pbe0": 5.732, "dielectric_dependent_pbe0_with_vibrations": 5.475}, "cations": {"Nb": {"anions_around": 5.0, "median_bond_angstrom": 1.922}, "Si": {"anions_around": 4.0, "median_bond_angstrom": 1.619}}, "largest_force_left_ev_angstrom": 0.048, "structure_from_learned_potential": {"lattice_angstrom": [[12.037, 0.0, 0.0], [0.0, 12.037, 0.0], [0.0, 0.0, 12.037]], "sites_fractional": [["Si", 0.2002, 0.941, 0.3363], ["Si", 0.027, 0.1237, 0.9063], ["Nb", 0.868, 0.9153, 0.8021], ["O", 0.6377, 0.1358, 0.2612], ["O", 0.4042, 0.6453, 0.4937], ["Si", 0.1851, 0.4032, 0.7061], ["O", 0.7994, 0.9529, 0.6841], ["Si", 0.5345, 0.3823, 0.3898], ["N", 0.3626, 0.2823, 0.0955], ["O", 0.1938, 0.2628, 0.2479], ["O", 0.8624, 0.9636, 0.1341], ["O", 0.2036, 0.0563, 0.2757], ["O", 0.7825, 0.7482, 0.1093], ["O", 0.051, 0.3953, 0.1258], ["N", 0.4462, 0.8423, 0.5967], ["O", 0.6935, 0.4224, 0.6919], ["O", 0.9192, 0.5715, 0.1484], ["O", 0.1644, 0.7046, 0.8035], ["O", 0.614, 0.3998, 0.4954], ["Si", 0.6575, 0.1153, 0.1291], ["O", 0.2169, 0.8785, 0.6774], ["Nb", 0.1333, 0.856, 0.8091], ["O", 0.5924, 0.3884, 0.9785], ["N", 0.5942, 0.7712, 0.4593], ["O", 0.2756, 0.0611, 0.0569], ["O", 0.8598, 0.7994, 0.4774], ["Si", 0.9766, 0.3492, 0.8299], ["Si", 0.6452, 0.51, 0.9883], ["O", 0.9078, 0.5229, 0.5273], ["Nb", 0.0276, 0.5301, 0.0332], ["Nb", 0.4598, 0.8841, 0.44], ["O", 0.4262, 0.3557, 0.8415], ["O", 0.9523, 0.2177, 0.8456], ["O", 0.4227, 0.1035, 0.2523], ["O", 0.4172, 0.4457, 0.4014], ["O", 0.8612, 0.627, 0.7454], ["Nb", 0.2984, 0.1598, 0.1783], ["O", 0.3387, 0.6217, 0.2892], ["O", 0.696, 0.5213, 0.113], ["Si", 0.8379, 0.6498, 0.8775], ["Nb", 0.3667, 0.9328, 0.7067], ["O", 0.9526, 0.1679, 0.2304], ["O", 0.5398, 0.6336, 0.2102], ["O", 0.5264, 0.0262, 0.4226], ["Nb", 0.0647, 0.4957, 0.4681], ["Nb", 0.4682, 0.2767, 0.984], ["O", 0.3532, 0.6579, 0.8843], ["Nb", 0.0453, 0.299, 0.2438], ["O", 0.2511, 0.5136, 0.7447], ["N", 0.6933, 0.6162, 0.5722], ["Nb", 0.7304, 0.7026, 0.4491], ["O", 0.7864, 0.9831, 0.9244], ["O", 0.9938, 0.8252, 0.7499], ["O", 0.9328, 0.7566, 0.2606], ["O", 0.6013, 0.8182, 0.975], ["Si", 0.4271, 0.7018, 0.2264], ["Si", 0.5782, 0.4083, 0.6251], ["O", 0.0125, 0.0038, 0.8429], ["O", 0.0843, 0.9171, 0.4067], ["O", 0.507, 0.2512, 0.3855], ["N", 0.7486, 0.6244, 0.2994], ["O", 0.5614, 0.7069, 0.7516], ["O", 0.7476, 0.5553, 0.9098], ["Si", 0.8442, 0.6694, 0.1993], ["O", 0.0563, 0.6637, 0.4397], ["Si", 0.644, 0.5516, 0.2317], ["Nb", 0.9912, 0.7915, 0.3977], ["N", 0.0197, 0.3902, 0.3677], ["O", 0.1264, 0.6429, 0.1268], ["O", 0.1533, 0.8342, 0.9805], ["O", 0.4357, 0.8716, 0.829], ["O", 0.269, 0.3026, 0.6737], ["Si", 0.2709, 0.0894, 0.9237], ["O", 0.2194, 0.5226, 0.4378], ["Nb", 0.2071, 0.7655, 0.106], ["Nb", 0.3964, 0.2421, 0.7407], ["O", 0.1052, 0.4246, 0.6003], ["Nb", 0.5313, 0.6744, 0.5944], ["N", 0.387, 0.1597, 0.8861], ["Nb", 0.5002, 0.7304, 0.8914], ["O", 0.6022, 0.4361, 0.2868], ["O", 0.9544, 0.4222, 0.94], ["O", 0.1888, 0.8413, 0.2415], ["O", 0.5029, 0.5197, 0.6393], ["Si", 0.2377, 0.5997, 0.8482], ["O", 0.7805, 0.1604, 0.1009], ["O", 0.1563, 0.16, 0.9057], ["Si", 0.5264, 0.1299, 0.3341], ["O", 0.25, 0.9801, 0.8469], ["O", 0.6432, 0.981, 0.1133], ["O", 0.9894, 0.1131, 0.0333], ["O", 0.9062, 0.3992, 0.7271], ["O", 0.3655, 0.737, 0.1092], ["O", 0.802, 0.7808, 0.883], ["O", 0.9533, 0.6405, 0.9445], ["Nb", 0.7386, 0.8843, 0.0373], ["O", 0.5483, 0.6005, 0.9662], ["O", 0.1072, 0.3609, 0.8042], ["Nb", 0.82, 0.5099, 0.6537], ["O", 0.3921, 0.0823, 0.6751], ["O", 0.4502, 0.8139, 0.2958], ["O", 0.3039, 0.9204, 0.4205], ["Si", 0.3447, 0.5584, 0.4089], ["O", 0.5207, 0.2894, 0.6548], ["O", 0.165, 0.5411, 0.946], ["Si", 0.8955, 0.0939, 0.1278], ["O", 0.5694, 0.1729, 0.0482]]}, "structure_after_r2scan": {"lattice_angstrom": [[12.132, -0.427, -0.131], [-0.427, 11.806, 0.006], [-0.131, 0.006, 12.315]], "sites_fractional": [["Si", 0.2094, 0.9506, 0.3443], ["Si", 0.0277, 0.1283, 0.9071], ["Nb", 0.8687, 0.9126, 0.8036], ["O", 0.6369, 0.1448, 0.2523], ["O", 0.42, 0.6465, 0.4866], ["Si", 0.1835, 0.4046, 0.7223], ["O", 0.8043, 0.946, 0.6846], ["Si", 0.5133, 0.3831, 0.3744], ["N", 0.3895, 0.275, 0.0993], ["O", 0.2055, 0.2731, 0.2242], ["O", 0.8718, 0.9647, 0.1212], ["O", 0.2168, 0.0749, 0.2959], ["O", 0.7833, 0.7506, 0.1051], ["O", 0.0382, 0.4037, 0.144], ["N", 0.4489, 0.8478, 0.5938], ["O", 0.6897, 0.4085, 0.6675], ["O", 0.9057, 0.575, 0.1441], ["O", 0.1652, 0.6951, 0.8137], ["O", 0.596, 0.3947, 0.478], ["Si", 0.6646, 0.1131, 0.1277], ["O", 0.2138, 0.8663, 0.6831], ["Nb", 0.1321, 0.8462, 0.816], ["O", 0.6071, 0.3771, 0.9765], ["N", 0.6063, 0.7854, 0.4639], ["O", 0.2581, 0.0633, 0.0577], ["O", 0.8723, 0.8017, 0.4745], ["Si", 0.9674, 0.3499, 0.8372], ["Si", 0.6465, 0.5082, 0.9817], ["O", 0.9124, 0.5077, 0.5336], ["Nb", 0.0181, 0.5319, 0.0424], ["Nb", 0.4676, 0.8884, 0.4425], ["O", 0.4474, 0.35, 0.8388], ["O", 0.9481, 0.2128, 0.8441], ["O", 0.4258, 0.0786, 0.232], ["O", 0.3987, 0.4389, 0.3987], ["O", 0.8561, 0.6254, 0.7447], ["Nb", 0.3054, 0.1589, 0.1755], ["O", 0.337, 0.6197, 0.291], ["O", 0.6783, 0.5349, 0.1078], ["Si", 0.8429, 0.6464, 0.8753], ["Nb", 0.3651, 0.9237, 0.7013], ["O", 0.965, 0.1613, 0.2325], ["O", 0.5299, 0.6479, 0.196], ["O", 0.5317, 0.0375, 0.4166], ["Nb", 0.0704, 0.4924, 0.479], ["Nb", 0.4813, 0.2632, 0.9819], ["O", 0.3525, 0.6622, 0.9094], ["Nb", 0.0605, 0.2977, 0.2486], ["O", 0.2602, 0.5106, 0.7719], ["N", 0.699, 0.6171, 0.5626], ["Nb", 0.7327, 0.7113, 0.445], ["O", 0.787, 0.982, 0.9188], ["O", 0.9902, 0.819, 0.7593], ["O", 0.9329, 0.762, 0.2593], ["O", 0.598, 0.8155, 0.9722], ["Si", 0.4212, 0.7084, 0.2279], ["Si", 0.5702, 0.4019, 0.6062], ["O", 0.0101, 0.0029, 0.8525], ["O", 0.097, 0.92, 0.4151], ["O", 0.4836, 0.2497, 0.3524], ["N", 0.7382, 0.6341, 0.2931], ["O", 0.5607, 0.7126, 0.7426], ["O", 0.7552, 0.5462, 0.9127], ["Si", 0.8385, 0.6733, 0.1976], ["O", 0.0507, 0.6573, 0.432], ["Si", 0.6282, 0.5652, 0.2224], ["Nb", 0.9982, 0.791, 0.3946], ["N", 0.0445, 0.3758, 0.3818], ["O", 0.1157, 0.6485, 0.1391], ["O", 0.145, 0.8302, 0.984], ["O", 0.4319, 0.8635, 0.8212], ["O", 0.2582, 0.2996, 0.6963], ["Si", 0.264, 0.0882, 0.9252], ["O", 0.2218, 0.5367, 0.4523], ["Nb", 0.1987, 0.7762, 0.1134], ["Nb", 0.3908, 0.2404, 0.7435], ["O", 0.113, 0.433, 0.6144], ["Nb", 0.5428, 0.6755, 0.5917], ["N", 0.3848, 0.1548, 0.889], ["Nb", 0.5021, 0.7268, 0.8839], ["O", 0.576, 0.4496, 0.2769], ["O", 0.9494, 0.4134, 0.9508], ["O", 0.1856, 0.8587, 0.2432], ["O", 0.5085, 0.5168, 0.6298], ["Si", 0.2368, 0.5978, 0.8696], ["O", 0.7901, 0.1622, 0.1059], ["O", 0.1587, 0.1645, 0.9004], ["Si", 0.5221, 0.1274, 0.3158], ["O", 0.2446, 0.974, 0.8531], ["O", 0.6552, 0.9744, 0.1188], ["O", 0.996, 0.131, 0.0333], ["O", 0.8952, 0.4003, 0.7391], ["O", 0.3515, 0.7492, 0.1211], ["O", 0.803, 0.7748, 0.8855], ["O", 0.9583, 0.639, 0.9414], ["Nb", 0.7436, 0.8855, 0.0349], ["O", 0.5526, 0.5883, 0.9373], ["O", 0.0967, 0.3705, 0.8135], ["Nb", 0.8201, 0.5038, 0.6505], ["O", 0.3853, 0.0797, 0.6812], ["O", 0.4563, 0.8175, 0.302], ["O", 0.3143, 0.9215, 0.4201], ["Si", 0.3445, 0.5596, 0.4094], ["O", 0.4993, 0.2864, 0.6385], ["O", 0.1606, 0.5429, 0.9656], ["Si", 0.9046, 0.0998, 0.1243], ["O", 0.5801, 0.1578, 0.0387]]}, "run_times": ["r²SCAN and HSE06 on the channel's crystal in our DFT code (4 atoms): 11 s on 16 vCPUs (Intel Xeon).", "melt, quench and vibrations of the glass with PET-MAD, 6 runs (107 atoms): 1,673 to 2,183 s each on 4 vCPUs (AMD EPYC).", "r²SCAN relaxation of the glass in our DFT code, 6 runs (107 atoms): 275 to 1,195 s each on 16 vCPUs (Intel Xeon).", "levels of the glass in our DFT code, once with HSE06 and twice with dielectric-dependent PBE0, 6 runs (107 atoms): 284 to 1,560 s each on 16 vCPUs (Intel Xeon).", "melt and quench of the insulator on the channel with PET-MAD, 10 runs (290 atoms): 813 to 2,011 s each on 16 vCPUs (AMD EPYC, Intel Xeon).", "r²SCAN relaxation of the stack in our DFT code, 10 runs (380 atoms): 601 to 1,205 s each on 16 vCPUs (Intel Xeon)."]}